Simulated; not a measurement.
{"formula": "Ba2Ag3AlSn4", "space_group": "P-4m2", "property": "Bader charges", "method": {"name": "r²SCAN, with Bader's analysis of the density", "program": "our DFT code", "known_error": "In our tests on over 100 crystals, our DFT code's and VASP's mean charges of an element differed by 0.01 e in the median, and by about 0.3 e at most, in perchlorates, where our DFT code's match a calculation with all the electrons."}, "notes": ["Sites are numbered by element in the order of the structure's list, and are given only where an element's atoms differ by 0.05 e or more.", "A Bader charge is not an oxidation state: in a salt it's usually smaller, and in an alloy it also counts how the atoms share the space.", "Our own script averages the atoms' charges, and gives any maximum of the density on a bond between two like atoms of a non-metal or metalloid to those atoms.", "Electrons between the atoms, as in an electride, count as an atom's unless the density has a maximum there.", "The values leave out spin–orbit coupling."], "values": {"mean_charges_e": {"Ba": 1.27, "Ag": -0.5, "Al": 0.85, "Sn": -0.47}, "charges_of_unlike_sites_e": {"Ag1": -0.43, "Ag2": -0.54, "Sn1": -0.12, "Sn2": -0.1, "Sn3": -0.84}, "mean_basin_volumes_Å3": {"Ba": 27.8, "Ag": 24.4, "Al": 16.7, "Sn": 30.3}}, "structure": {"cell": {"a": 4.7, "c": 12.071}, "sites": [["Ba", "2g", 0, 0.5, 0.2464], ["Ag", "1a", 0, 0, 0], ["Ag", "2g", 0, 0.5, 0.638], ["Al", "1b", 0.5, 0.5, 0], ["Sn", "1c", 0.5, 0.5, 0.5], ["Sn", "1d", 0, 0, 0.5], ["Sn", "2g", 0, 0.5, 0.8686]], "relaxed_in": "r²SCAN", "starting_structure": "a calculated one from the Alexandria database"}, "ground_state": {"method": "r²SCAN", "program": "our DFT code", "energy_above_hull_meV_per_atom": 15, "magnetic_order": "none"}, "run_times": {"this_property": ["Our DFT code, r²SCAN single point with Bader charges (10 atoms, 324 k-points): 42 s on 4 vCPUs (AMD EPYC)."]}}